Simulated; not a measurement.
{"material": "amorphous Ga₆₃Zn₃₇ oxide", "nominal_atomic_percent": {"Ga": 27.21, "O": 56.8, "Zn": 15.98}, "how_its_cells_were_made": "The learned potential PET-MAD-S 1.6 cooled 6 melts of about 100 atoms (starting temperature 3000 to 3400 K) at 65 to 76 K/ps, with its pressure corrected to DFT's, to 45% of their starting temperature, and then to 300 K in a few ps. VASP, in r²SCAN+rVV10 without spin, then relaxed each glass's atoms and volume at 0 K. Springs kept the hot anions from pairing. So fast a quench leaves more disorder than a real glass has, and the composition may really crystallise or unmix.", "cell": "Number 5 of 6. One cell's values scatter about the glass's.", "atoms_in_the_cell": {"Ga": 26, "O": 55, "Zn": 16}, "structure": {"method": "A learned potential's quench, last relaxed in r²SCAN+rVV10 by our DFT code.", "cubic_cell_side_angstrom": 10.627, "positions_angstrom": {"Ga": [[1.05, 6.91, 6.84], [4.04, 7.15, 10.41], [8.02, 8.93, 6.25], [7.94, 2.67, 9.32], [8.79, 3.25, 3.36], [5.85, 1.88, 3.83], [6.44, 3.28, 1.31], [9.88, 6.28, 4.62], [4.87, 4.18, 6.17], [3.45, 2.39, 1.88], [6.41, 1.08, 6.75], [2.44, 9.01, 8.79], [9.28, 8.76, 2.24], [3.54, 10.28, 3.8], [2.22, 1.47, 9.94], [1.76, 4.65, 0.32], [6.24, 9.32, 4.17], [6.65, 6.04, 4.93], [3.58, 7.18, 4.71], [3.74, 10.62, 7.23], [0.53, 4.02, 6.34], [9.89, 6.97, 0.13], [2.46, 2.05, 5.07], [5.76, 4.92, 9.32], [9.92, 0.48, 10.62], [8.11, 3.45, 6.38]], "O": [[8.35, 7.32, 1.25], [7.72, 2.04, 7.59], [7.26, 7.79, 4.99], [4.92, 7.29, 1.33], [3.33, 0.49, 5.55], [10.35, 2.85, 2.48], [2.34, 0.27, 8.5], [3.77, 1.43, 0.34], [5.03, 3.01, 2.59], [6.78, 4.72, 6.23], [0.03, 5.3, 0.38], [9.54, 2.24, 10.1], [5.25, 0.22, 3.3], [7.4, 9.27, 2.73], [8.07, 4.12, 1.62], [7.55, 4.48, 9.1], [0.95, 2.27, 6.08], [5.29, 6.69, 9.11], [6.51, 9.86, 0.13], [3.77, 8.8, 7.53], [2.44, 3.93, 1.86], [1.6, 5.21, 7.29], [10.05, 7.83, 3.65], [3.11, 8.76, 10.42], [9.12, 10.14, 9.35], [1.03, 8.0, 8.32], [2.35, 9.24, 2.95], [6.94, 10.4, 5.57], [3.32, 3.69, 5.19], [4.66, 4.05, 8.02], [9.55, 4.17, 7.25], [5.2, 0.7, 8.06], [9.84, 6.83, 6.41], [9.59, 9.78, 6.49], [8.52, 5.16, 4.09], [2.79, 5.85, 10.05], [8.84, 2.45, 5.05], [5.33, 4.52, 0.45], [1.88, 3.25, 9.68], [1.94, 7.69, 5.45], [5.72, 2.38, 5.58], [9.06, 7.31, 9.16], [0.34, 0.11, 4.22], [0.55, 4.94, 4.71], [4.8, 6.23, 5.85], [4.53, 8.75, 4.56], [2.62, 1.47, 3.26], [6.1, 5.64, 3.27], [1.09, 0.56, 0.5], [6.97, 8.46, 7.67], [6.75, 2.0, 10.61], [9.35, 10.61, 1.69], [7.38, 1.99, 2.8], [3.17, 6.18, 3.27], [0.09, 8.38, 0.93]], "Zn": [[1.8, 9.21, 1.17], [5.36, 0.67, 10.07], [0.92, 8.94, 4.32], [6.44, 8.29, 1.3], [10.02, 8.96, 8.19], [4.58, 5.53, 2.12], [9.79, 3.62, 0.79], [7.73, 5.89, 2.32], [10.0, 0.91, 5.63], [8.89, 5.77, 8.08], [2.88, 4.54, 8.51], [7.56, 8.97, 9.39], [0.45, 1.08, 2.63], [2.14, 4.67, 3.71], [5.28, 7.56, 7.36], [7.4, 0.38, 1.62]]}}, "density": {"method": "The volume that VASP's r²SCAN+rVV10 gave after the learned potential's quench.", "known_error": "It was 4% from the measured density (root mean square) in 45 oxide glasses and dense films.", "g_per_cm3": 5.17}, "thermal_conductivity": {"method": "Calculated by the harmonic theory of Allen and Feldman, in r²SCAN+rVV10 without spin, by our plane-wave PAW DFT code. That relaxed the cell's atoms again at its volume, to 0.003 eV/Å, and found its force constants by perturbation theory, at 500 eV and Γ. They were interpolated to 4×4×4 wavevectors, with the long-ranged forces of the Born charges. A mode's diffusivity sums its couplings to the others by the heat flux, and we gave that sum's delta function a Gaussian's standard deviation of 1 meV, which is four spacings of the lower half of the modes. The modes have Bose–Einstein statistics, and the structure is frozen at every temperature. Anharmonicity, the long free paths of sound waves, any electrons' heat and a film's interfaces are left out.", "known_error": "It usually reads low, and it failed its check on films. For about 55 bulk oxide glasses at room temperature, it gave a median 0.8 of the measured value, and 0.65 to 1.1 for eight in ten. About a quarter of those were measured as diffusivities, which we multiplied by our own heat capacities. For 19 oxide and nitride films the median was 0.8 too, but that range was 0.5 to 1.6, and it predicted the changes between one laboratory's films no better than assuming none. In–Zn and In–Ga–Zn oxides read 0.45 to 0.75, and no oxide of Hf or Zr could be checked. Other temperatures are nearly unchecked, and the cold values can be much lower still, as Si₃N₄'s was at 100 K.", "at_300_k_w_per_m_k": 0.759, "along_x_y_and_z_at_300_k_w_per_m_k": [0.743, 0.779, 0.757], "by_temperature_w_per_m_k": {"100 K": 0.458, "150 K": 0.585, "200 K": 0.666, "250 K": 0.721, "300 K": 0.759, "400 K": 0.807, "500 K": 0.834, "600 K": 0.85}}, "dielectric_response": {"method": "Perturbation theory in r²SCAN+rVV10 by our DFT code, on a shifted 2×2×2 mesh, with the ions' part from the harmonic modes at Γ. One soft mode can dominate that part in a cell.", "known_error": "These weren't themselves checked against measurements. In 356 oxide cells both constants were a median 2% above those of a method in VASP, whose static constant erred by about 25% against measured oxides. That one was 1.6 to 1.8 times too high for five of nine films with much La or Zr, and only 0.4 to 0.6 of the four highest measured constants, those of Nb₂O₅, SrTa₂O₆, LaLuO₃ and a bismuth borate.", "electronic_dielectric_constant": 3.65, "static_dielectric_constant": 11.7, "mean_born_charges_e": {"Ga": 2.85, "O": -1.96, "Zn": 2.1}}, "run_times": ["r²SCAN+rVV10 relaxation, perturbation theory with a field and Allen–Feldman sums in our DFT code (97 atoms): 354 s on 16 vCPUs (AMD EPYC)."]}